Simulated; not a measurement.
{"formula": "Pr2CoTiO6", "space_group": "P2_1/c", "property": "refractive index and optical absorption", "method": {"name": "r²SCAN+U by independent particles, moved to HSE06's gap, without excitons, local fields, phonons or spin–orbit coupling", "program": "our DFT code", "known_error": "We have no test on magnets or with 4f electrons held in the core, and in our tests on 54 other crystals with direct gaps over 1.2 eV, it missed the refractive index measured below the gap by 3% on average."}, "notes": ["In a magnet one shift for all transitions is crude, and those within an ion's own shell, which colour many such crystals, are missing. The 4f electrons of Pr are held in the core, so every transition from or to them is missing, and the real crystal can absorb light below these onsets.", "The onsets share the error of HSE06's gap. In our tests on 44 magnetic insulators of 3d metals, HSE06 missed the measured gap, mostly an edge of absorption, by 0.7 eV on average, and was usually too wide.", "The remaining notes are on the crystal's structure and ground state.", "Pr is calculated as trivalent, with its 4f electrons held in the core, so their moment and levels are left out. Its PAW file is pslibrary's, regenerated with an added f projector that was set by agreement with VASP.", "Pr's filled 4f level can really lie above the anions' bands, and narrow the gap greatly.", "In our tests on oxides, the gap in r²SCAN with a U missed measured ones by 0.5 eV on average, and was about as often too wide as too narrow.", "r²SCAN+U can choose the wrong magnetic order, or give one to a crystal that really has none."], "values": {"refractive_index_at_long_wavelengths": 2.19, "electronic_permittivity": 4.8, "refractive_index_at_589_nm": 2.25, "refractive_index_at_589_nm_by_polarisation": {"nearly perpendicular to the ab plane": 2.23, "at 8° from a": 2.26, "along b": 2.27}, "birefringence_at_long_wavelengths": 0.031, "birefringence_at_589_nm": 0.036, "abbe_number": 25, "onset_of_direct_absorption_at_1_per_μm_eV": 3.96, "onset_above_band_gap_eV": 0.19, "onset_of_direct_absorption_at_10_per_μm_eV": 4.27, "direct_absorption_at_589_nm_per_μm": 0, "efficiency_of_an_ideal_solar_cell_0.5_μm_thick_by_direct_absorption_percent": 0.0}, "structure": {"cell": {"a": 5.504, "b": 5.671, "c": 9.573, "beta": 125.03}, "sites": [["Pr", "4e", 0.2369, 0.0529, 0.7493], ["Co", "2a", 0, 0, 0], ["Ti", "2d", 0.5, 0, 0.5], ["O", "4e", 0.1707, 0.1983, 0.4555], ["O", "4e", 0.2554, 0.7163, 0.4516], ["O", "4e", 0.3459, 0.0251, 0.2583]], "relaxed_in": "r²SCAN+U (U = 2.3 eV on Co and 1.4 eV on Ti)", "starting_structure": "a calculated one from the Open Quantum Materials Database"}, "ground_state": {"method": "r²SCAN+U", "program": "our DFT code", "energy_above_hull_meV_per_atom": 0, "magnetic_order_without_4f_moments": "antiferromagnetic"}, "notes_on_the_results": {"notes": ["Every transition is moved up by 0.88 eV, which makes the least direct gap 3.88 eV, as in HSE06. The band gap in HSE06 is 3.78 eV, and without phonons nothing is absorbed between the two.", "The transition across r²SCAN+U's least direct gap is weak: its Kane energy 2|p|²/m is 0.01 eV, as a mean over polarisations. The first transition at that point whose mean Kane energy is 1 eV or more lies 1.80 eV higher.", "Some polarisation reaches 1 per μm at 3.95 eV, and at 4.03 eV all of them do, a spread of 0.09 eV. The first polarisation lies at 20° from a and the last at 10° from c, 65° apart.", "Up to 11 eV, the mean ε₂, smoothed, has peaks of 2.1 at 4.5 eV, 5.3 at 6.0 eV, 4.8 at 6.6 eV and 6.9 at 10.2 eV."]}, "run_times": {"this_property": ["Our DFT code, HSE06 single point with band energies (40 atoms, 18 k-points, bands at 9 k-points, spin-polarised): 26 min on 32 vCPUs (AMD EPYC).", "Our DFT code, r²SCAN+U single point with independent-particle optics, 2 runs (40 atoms, 80 k-points, spin-polarised): 3.2 min (1 k-point for the optics, 140 empty bands) and 65 min (190 empty bands) on 16 vCPUs (AMD EPYC).", "Together these used 32 vCPU-hours."]}}